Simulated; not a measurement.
{"material": "amorphous Si₃N₄ on SiGe₃", "family": "amorphous insulators on silicon, germanium and other cubic channels", "design": {"channel": "SiGe3", "host": "Si", "guest": null, "share": 0.4, "nitrogen": 1}, "what": "one periodic stack of amorphous Si₃N₄ and SiGe₃(001), with two interfaces", "formula": "Ge64N104Si94", "method": "A stack is periodic, with two abrupt interfaces on SiGe₃(001), and has no native oxide, interlayer, hydrogen or fixed charge. The insulator has just enough extra anions to take the electrons of the faces' cut bonds. The channel is an unstrained, ordered cell of eight atoms, and not a random alloy. The insulator was melted and quenched between the faces by the learned potential PET-MAD, with every mass set to 25 u, under restraints that keep the channel whole, its back bonds free of anions, the anions apart and the film unpolarised. Then r²SCAN relaxed it for up to about eight steps at one k-point, with the channel's inner planes held, and lined up the two sides by the potentials at their atoms. The insulator's edges are medians over 4 cells of the glass alone, which PET-MAD quenched and r²SCAN relaxed. They are from PBE0 with 1/ε∞ of exact exchange, in one snapshot of PET-MAD's zero-point and 300 K vibrations. The channel's edges are HSE06's at r²SCAN's lattice, with the valence edge raised as spin–orbit coupling raises r²SCAN's. The code is our DFT code, but for the channel's lattice and spin–orbit shift and the glass's ε∞, which are VASP's.", "check_against_measurements": {"summary": "This method failed its check, against internal photoemission from one group on 12 channels and photoemission from seven groups on silicon. Between channels, a change in the insulator's conduction edge over the channel's valence edge was 0.68 eV off (root mean square), where 0.5 was allowed and predicting no change gives 0.70. A change of insulator was 0.69 eV off for electrons, against 0.64, and 0.87 for holes, against 0.92. Without silica, both were about twice as far off as predicting no change. Against internal photoemission, the conduction edges of insulators other than silica lay 0.5 eV too low on silicon, on average, and 0.5 eV too high on germanium. Barriers for holes were 0.7 eV too high on average, and Al₂O₃'s and HfO₂'s on silicon 0.9 to 2.3 eV too high. Nine of the alloy channels weren't compared, SiGe among them. The channel's gap, which the barrier for electrons subtracts, is unchecked, as are the density, the permittivity and the bonds.", "properties": {}}, "caveats": ["The potential feels no long-range field, and it sets where the ions near the interface end up, and so the interface's dipole. Melting eight pairs again in r²SCAN moved their mean barriers by up to 0.7 eV, and the standard errors leave that out.", "A stack has a gap if r²SCAN gives it over 0.3 eV at its one k-point. The others are averaged in, and the mean is unsound if they are the majority.", "By our own rule, a cell is partly crystallised if its cations' strongest Bragg peak is over half a perfect crystal's. Glassy ones have 0.15 to 0.4 of it, and some lie between.", "The hybrid's gaps of these glasses can miss those of real films by about 2 eV either way. Silica's is 9.9 eV against a measured 8.9 (Afanas'ev and Stesmans, 2000)."], "this_stack": {"electron_barrier_ev": null, "hole_barrier_ev": null, "r2scan_gap_at_one_k_point_ev": 0.058}, "mean_of_all_stacks": {"electron_barrier_ev": null, "hole_barrier_ev": null, "percent_with_a_gap": 0.0}, "partly_crystallised": false, "strongest_bragg_peak_of_the_cations": 0.187, "mean_atom_of_the_channel_faces": {"bonds_to_insulator_anions": 1.688, "bonds_to_insulator_cations": 0.312, "bonds_along_the_face": 0.0, "share_with_under_four_bonds": 0.25}, "largest_force_left_ev_angstrom": 0.945, "quench_ps": 13.8, "structure_from_learned_potential": {"lattice_angstrom": [[11.229, 0.0, 0.0], [0.0, 11.229, 0.0], [0.0, 0.0, 32.024]], "sites_fractional": [["Ge", 0.9738, 0.9467, 0.4341], ["Ge", 0.2136, 0.2167, 0.4282], ["Ge", 0.0299, 0.5057, 0.4363], ["Ge", 0.3012, 0.7749, 0.4421], ["Ge", 0.5125, 0.9738, 0.4292], ["Ge", 0.7292, 0.1923, 0.4558], ["Ge", 0.5464, 0.5085, 0.4368], ["Ge", 0.7561, 0.7261, 0.4365], ["Ge", 0.3745, 0.1088, 0.3923], ["Ge", 0.389, 0.6209, 0.3966], ["Ge", 0.8647, 0.1116, 0.3983], ["Ge", 0.8792, 0.6031, 0.3915], ["Si", 0.14, 0.382, 0.3898], ["Si", 0.1433, 0.8627, 0.3966], ["Si", 0.6456, 0.353, 0.3988], ["Si", 0.6419, 0.8571, 0.3891], ["Si", 0.2438, 0.9938, 0.35], ["Si", 0.2594, 0.5067, 0.3502], ["Si", 0.7499, 0.9964, 0.3497], ["Si", 0.7456, 0.4869, 0.3512], ["Ge", 0.9976, 0.2495, 0.3533], ["Ge", 0.0024, 0.7471, 0.3526], ["Ge", 0.5015, 0.2513, 0.3536], ["Ge", 0.5029, 0.7462, 0.3495], ["Ge", 0.1264, 0.1236, 0.3068], ["Ge", 0.3736, 0.3764, 0.3068], ["Ge", 0.1264, 0.6236, 0.3068], ["Ge", 0.3736, 0.8764, 0.3068], ["Ge", 0.6264, 0.1236, 0.3068], ["Ge", 0.8736, 0.3764, 0.3068], ["Ge", 0.6264, 0.6236, 0.3068], ["Ge", 0.8736, 0.8764, 0.3068], ["Ge", 0.0014, 0.9986, 0.262], ["Ge", 0.2486, 0.2514, 0.262], ["Ge", 0.0014, 0.4986, 0.262], ["Ge", 0.2486, 0.7514, 0.262], ["Ge", 0.5014, 0.9986, 0.262], ["Ge", 0.7486, 0.2514, 0.262], ["Ge", 0.5014, 0.4986, 0.262], ["Ge", 0.7486, 0.7514, 0.262], ["Ge", 0.3736, 0.1236, 0.2182], ["Ge", 0.3736, 0.6236, 0.2182], ["Ge", 0.8736, 0.1236, 0.2182], ["Ge", 0.8736, 0.6236, 0.2182], ["Si", 0.1264, 0.3764, 0.2182], ["Si", 0.1264, 0.8764, 0.2182], ["Si", 0.6264, 0.3764, 0.2182], ["Si", 0.6264, 0.8764, 0.2182], ["Si", 0.2486, 0.9986, 0.1753], ["Si", 0.2486, 0.4986, 0.1753], ["Si", 0.7486, 0.9986, 0.1753], ["Si", 0.7486, 0.4986, 0.1753], ["Ge", 0.0014, 0.2514, 0.1753], ["Ge", 0.0014, 0.7514, 0.1753], ["Ge", 0.5014, 0.2514, 0.1753], ["Ge", 0.5014, 0.7514, 0.1753], ["Ge", 0.1264, 0.1236, 0.1315], ["Ge", 0.3736, 0.3764, 0.1315], ["Ge", 0.1264, 0.6236, 0.1315], ["Ge", 0.3736, 0.8764, 0.1315], ["Ge", 0.6264, 0.1236, 0.1315], ["Ge", 0.8736, 0.3764, 0.1315], ["Ge", 0.6264, 0.6236, 0.1315], ["Ge", 0.8736, 0.8764, 0.1315], ["Ge", 0.9804, 0.0135, 0.0842], ["Ge", 0.2486, 0.2572, 0.0862], ["Ge", 0.9974, 0.5043, 0.0856], ["Ge", 0.2434, 0.7601, 0.0853], ["Ge", 0.498, 0.0083, 0.0829], ["Ge", 0.7407, 0.2603, 0.0806], ["Ge", 0.4966, 0.5031, 0.0891], ["Ge", 0.7436, 0.7575, 0.0863], ["Ge", 0.3733, 0.1445, 0.0371], ["Ge", 0.3776, 0.6297, 0.0463], ["Ge", 0.8666, 0.1516, 0.0258], ["Ge", 0.8651, 0.6276, 0.0428], ["Si", 0.1299, 0.3877, 0.0429], ["Si", 0.1161, 0.8972, 0.0448], ["Si", 0.6142, 0.398, 0.04], ["Si", 0.6367, 0.8932, 0.0397], ["Si", 0.2089, 0.0448, 0.0016], ["Si", 0.2699, 0.4989, 0.001], ["Si", 0.7537, 0.9536, 0.9766], ["Si", 0.7174, 0.5395, 0.9955], ["Ge", 0.039, 0.2483, 0.9966], ["Ge", 0.9789, 0.7778, 0.0037], ["Ge", 0.4845, 0.292, 0.9906], ["Ge", 0.5143, 0.7483, 0.0032], ["N", 0.11, 0.6312, 0.8815], ["Si", 0.3298, 0.6106, 0.6602], ["Si", 0.7861, 0.2831, 0.5348], ["N", 0.9988, 0.4653, 0.9222], ["Si", 0.4872, 0.6225, 0.8658], ["N", 0.5897, 0.684, 0.7348], ["Si", 0.9843, 0.7281, 0.4903], ["Si", 0.0682, 0.3114, 0.5755], ["Si", 0.532, 0.0388, 0.6748], ["N", 0.0397, 0.4429, 0.8325], ["N", 0.1852, 0.0714, 0.6661], ["Si", 0.2304, 0.3915, 0.648], ["Si", 0.9804, 0.6994, 0.5712], ["Si", 0.7513, 0.0074, 0.8421], ["N", 0.6546, 0.8936, 0.9408], ["N", 0.255, 0.0029, 0.5225], ["Si", 0.5071, 0.9568, 0.5926], ["Si", 0.7125, 0.6777, 0.7657], ["N", 0.529, 0.5296, 0.8238], ["Si", 0.1679, 0.5125, 0.8561], ["N", 0.3514, 0.7113, 0.7579], ["N", 0.3986, 0.5643, 0.9054], ["Si", 0.2659, 0.7786, 0.7223], ["Si", 0.9643, 0.9674, 0.8508], ["Si", 0.6968, 0.2558, 0.693], ["N", 0.5986, 0.1459, 0.7043], ["Si", 0.4644, 0.3953, 0.6916], ["N", 0.9171, 0.8176, 0.5889], ["Si", 0.0054, 0.77, 0.7103], ["Si", 0.316, 0.7108, 0.8098], ["Si", 0.0876, 0.1912, 0.6655], ["Si", 0.6772, 0.7412, 0.9304], ["Si", 0.4292, 0.7077, 0.5753], ["Si", 0.9008, 0.479, 0.5223], ["Si", 0.7469, 0.6521, 0.8631], ["N", 0.589, 0.0533, 0.623], ["Si", 0.0951, 0.5651, 0.7034], ["N", 0.2024, 0.5283, 0.6691], ["N", 0.1712, 0.3037, 0.6852], ["Si", 0.9108, 0.3709, 0.9511], ["N", 0.4078, 0.1878, 0.5077], ["N", 0.4948, 0.1321, 0.7857], ["N", 0.1776, 0.4037, 0.5974], ["Si", 0.2074, 0.5522, 0.5811], ["Si", 0.399, 0.2896, 0.5975], ["N", 0.3298, 0.8026, 0.5459], ["N", 0.0682, 0.0067, 0.8109], ["N", 0.4452, 0.7465, 0.8375], ["N", 0.0075, 0.2386, 0.7813], ["Si", 0.6559, 0.1831, 0.6052], ["N", 0.6463, 0.6649, 0.977], ["N", 0.3995, 0.2994, 0.7268], ["N", 0.8475, 0.2975, 0.9052], ["N", 0.7814, 0.1772, 0.5735], ["N", 0.6368, 0.2352, 0.5099], ["N", 0.77, 0.5326, 0.7568], ["N", 0.7459, 0.4474, 0.5239], ["N", 0.9172, 0.633, 0.526], ["Si", 0.2499, 0.0378, 0.6196], ["Si", 0.5434, 0.3827, 0.8356], ["Si", 0.5435, 0.1054, 0.5075], ["N", 0.8934, 0.0308, 0.6349], ["Si", 0.2487, 0.2836, 0.7325], ["N", 0.2568, 0.5648, 0.5267], ["Si", 0.2948, 0.2765, 0.863], ["N", 0.7961, 0.2875, 0.7335], ["N", 0.3864, 0.3803, 0.5539], ["N", 0.1398, 0.7003, 0.7178], ["N", 0.6987, 0.7116, 0.817], ["N", 0.791, 0.1049, 0.9718], ["N", 0.8835, 0.8761, 0.9696], ["Si", 0.461, 0.6166, 0.742], ["Si", 0.2657, 0.1542, 0.5352], ["N", 0.228, 0.9695, 0.9599], ["N", 0.34, 0.6107, 0.6058], ["Si", 0.6944, 0.3942, 0.7519], ["Si", 0.129, 0.1446, 0.7997], ["Si", 0.5356, 0.2432, 0.9166], ["Si", 0.61, 0.8375, 0.731], ["Si", 0.5731, 0.8287, 0.8214], ["N", 0.5543, 0.8891, 0.6846], ["N", 0.2176, 0.5815, 0.9593], ["N", 0.9948, 0.8824, 0.6758], ["N", 0.991, 0.8254, 0.76], ["N", 0.51, 0.9827, 0.5394], ["Si", 0.188, 0.8863, 0.5507], ["N", 0.2973, 0.1661, 0.5892], ["N", 0.6373, 0.1303, 0.9077], ["N", 0.9463, 0.6295, 0.6934], ["N", 0.7693, 0.4468, 0.956], ["N", 0.6155, 0.3856, 0.7037], ["N", 0.5577, 0.8946, 0.7752], ["Si", 0.8941, 0.5374, 0.7295], ["N", 0.6358, 0.3361, 0.7963], ["N", 0.0249, 0.8646, 0.8843], ["Si", 0.0132, 0.2593, 0.4899], ["N", 0.3802, 0.959, 0.625], ["N", 0.0891, 0.6287, 0.5921], ["Si", 0.0639, 0.3812, 0.7832], ["N", 0.9348, 0.3658, 0.5558], ["Si", 0.3451, 0.4198, 0.9203], ["N", 0.3991, 0.0613, 0.7037], ["N", 0.364, 0.4046, 0.9745], ["N", 0.5091, 0.6136, 0.542], ["N", 0.0206, 0.4682, 0.7403], ["N", 0.2127, 0.1459, 0.7514], ["N", 0.3984, 0.3378, 0.8285], ["N", 0.3901, 0.27, 0.9063], ["N", 0.1944, 0.194, 0.8415], ["N", 0.8026, 0.5032, 0.8662], ["Si", 0.8731, 0.1735, 0.6179], ["Si", 0.3384, 0.9013, 0.9335], ["N", 0.9846, 0.4159, 0.4802], ["N", 0.8124, 0.7352, 0.9026], ["N", 0.2697, 0.5648, 0.8215], ["N", 0.7508, 0.2363, 0.645], ["N", 0.5167, 0.7992, 0.6051], ["N", 0.5998, 0.3626, 0.8868], ["N", 0.4686, 0.515, 0.7821], ["Si", 0.9324, 0.8056, 0.9235], ["Si", 0.4693, 0.1618, 0.7359], ["Si", 0.9229, 0.0164, 0.6882], ["Si", 0.9853, 0.9111, 0.6205], ["Si", 0.0836, 0.5916, 0.9325], ["N", 0.857, 0.043, 0.8828], ["N", 0.1348, 0.9475, 0.5961], ["Si", 0.4443, 0.8376, 0.6517], ["N", 0.337, 0.7575, 0.6752], ["N", 0.8901, 0.8187, 0.4615], ["Si", 0.2008, 0.6804, 0.4973], ["N", 0.0861, 0.6439, 0.4613], ["N", 0.8602, 0.2175, 0.4925], ["N", 0.3849, 0.3607, 0.6445], ["N", 0.4079, 0.7768, 0.9612], ["Si", 0.8587, 0.9004, 0.7669], ["N", 0.6518, 0.6191, 0.4652], ["N", 0.1251, 0.2357, 0.5305], ["Si", 0.5742, 0.9834, 0.9051], ["N", 0.9779, 0.1578, 0.698], ["N", 0.4314, 0.9953, 0.9121], ["N", 0.851, 0.9135, 0.8195], ["N", 0.2661, 0.7891, 0.9045], ["Si", 0.3847, 0.9184, 0.5155], ["N", 0.5435, 0.26, 0.5818], ["Si", 0.9398, 0.4363, 0.8726], ["N", 0.6247, 0.9315, 0.8573], ["Si", 0.325, 0.6743, 0.9335], ["Si", 0.1183, 0.8852, 0.783], ["N", 0.0776, 0.1724, 0.4505], ["N", 0.02, 0.2271, 0.6177], ["N", 0.016, 0.7093, 0.9532], ["N", 0.1025, 0.7884, 0.52], ["N", 0.6114, 0.0627, 0.4619], ["Si", 0.7324, 0.4139, 0.9036], ["N", 0.192, 0.7977, 0.8198], ["N", 0.8557, 0.0299, 0.7379], ["N", 0.7654, 0.8053, 0.7402], ["Si", 0.6269, 0.1825, 0.7969], ["Si", 0.9061, 0.1813, 0.7451], ["Si", 0.4002, 0.5086, 0.5285], ["N", 0.5052, 0.4459, 0.4917], ["N", 0.2153, 0.3866, 0.77], ["Si", 0.1486, 0.7794, 0.8719], ["Si", 0.627, 0.542, 0.5126], ["N", 0.2161, 0.9122, 0.7403], ["N", 0.4156, 0.883, 0.4639], ["N", 0.6155, 0.6556, 0.8913], ["Si", 0.252, 0.0416, 0.715], ["N", 0.2265, 0.4031, 0.8869], ["Si", 0.5005, 0.3044, 0.5275], ["Si", 0.7939, 0.1444, 0.9164], ["N", 0.4251, 0.5424, 0.6962], ["N", 0.7493, 0.1293, 0.8134], ["Si", 0.3359, 0.4436, 0.7971]]}, "structure_after_r2scan": {"lattice_angstrom": [[11.229, 0.0, 0.0], [0.0, 11.229, 0.0], [0.0, 0.0, 32.024]], "sites_fractional": [["Ge", 0.9661, 0.9386, 0.4336], ["Ge", 0.2118, 0.2171, 0.4295], ["Ge", 0.0273, 0.505, 0.4381], ["Ge", 0.302, 0.7732, 0.4433], ["Ge", 0.5106, 0.9742, 0.4309], ["Ge", 0.7263, 0.1939, 0.4574], ["Ge", 0.5437, 0.5084, 0.4383], ["Ge", 0.7524, 0.7252, 0.4381], ["Ge", 0.3736, 0.1092, 0.3932], ["Ge", 0.3888, 0.6204, 0.3972], ["Ge", 0.8627, 0.1093, 0.399], ["Ge", 0.878, 0.6027, 0.393], ["Si", 0.1371, 0.3828, 0.3909], ["Si", 0.1434, 0.8621, 0.3986], ["Si", 0.6429, 0.3535, 0.3999], ["Si", 0.6393, 0.8575, 0.3905], ["Si", 0.2426, 0.9937, 0.3509], ["Si", 0.2582, 0.5053, 0.3506], ["Si", 0.7487, 0.9948, 0.3499], ["Si", 0.7449, 0.487, 0.3518], ["Ge", 0.9967, 0.2477, 0.3538], ["Ge", 0.0013, 0.7477, 0.3536], ["Ge", 0.5004, 0.2513, 0.3538], ["Ge", 0.5027, 0.7458, 0.3499], ["Ge", 0.1264, 0.1236, 0.3068], ["Ge", 0.3736, 0.3764, 0.3068], ["Ge", 0.1264, 0.6236, 0.3068], ["Ge", 0.3736, 0.8764, 0.3068], ["Ge", 0.6264, 0.1236, 0.3068], ["Ge", 0.8736, 0.3764, 0.3068], ["Ge", 0.6264, 0.6236, 0.3068], ["Ge", 0.8736, 0.8764, 0.3068], ["Ge", 0.0014, 0.9986, 0.262], ["Ge", 0.2486, 0.2514, 0.262], ["Ge", 0.0014, 0.4986, 0.262], ["Ge", 0.2486, 0.7514, 0.262], ["Ge", 0.5014, 0.9986, 0.262], ["Ge", 0.7486, 0.2514, 0.262], ["Ge", 0.5014, 0.4986, 0.262], ["Ge", 0.7486, 0.7514, 0.262], ["Ge", 0.3736, 0.1236, 0.2182], ["Ge", 0.3736, 0.6236, 0.2182], ["Ge", 0.8736, 0.1236, 0.2182], ["Ge", 0.8736, 0.6236, 0.2182], ["Si", 0.1264, 0.3764, 0.2182], ["Si", 0.1264, 0.8764, 0.2182], ["Si", 0.6264, 0.3764, 0.2182], ["Si", 0.6264, 0.8764, 0.2182], ["Si", 0.2486, 0.9986, 0.1753], ["Si", 0.2486, 0.4986, 0.1753], ["Si", 0.7486, 0.9986, 0.1753], ["Si", 0.7486, 0.4986, 0.1753], ["Ge", 0.0014, 0.2514, 0.1753], ["Ge", 0.0014, 0.7514, 0.1753], ["Ge", 0.5014, 0.2514, 0.1753], ["Ge", 0.5014, 0.7514, 0.1753], ["Ge", 0.1264, 0.1236, 0.1315], ["Ge", 0.3736, 0.3764, 0.1315], ["Ge", 0.1264, 0.6236, 0.1315], ["Ge", 0.3736, 0.8764, 0.1315], ["Ge", 0.6264, 0.1236, 0.1315], ["Ge", 0.8736, 0.3764, 0.1315], ["Ge", 0.6264, 0.6236, 0.1315], ["Ge", 0.8736, 0.8764, 0.1315], ["Ge", 0.9814, 0.0102, 0.0844], ["Ge", 0.2494, 0.2553, 0.0871], ["Ge", 0.9979, 0.5017, 0.0867], ["Ge", 0.2439, 0.7591, 0.0863], ["Ge", 0.4971, 0.0058, 0.0842], ["Ge", 0.7402, 0.2574, 0.0819], ["Ge", 0.4971, 0.501, 0.09], ["Ge", 0.7437, 0.753, 0.0875], ["Ge", 0.373, 0.1403, 0.0385], ["Ge", 0.3708, 0.621, 0.0472], ["Ge", 0.8639, 0.1415, 0.0297], ["Ge", 0.8624, 0.6194, 0.0438], ["Si", 0.1244, 0.3786, 0.0443], ["Si", 0.1166, 0.8904, 0.0439], ["Si", 0.6132, 0.3931, 0.0411], ["Si", 0.6274, 0.8813, 0.0425], ["Si", 0.201, 0.0503, 0.0023], ["Si", 0.2635, 0.4866, 0.0034], ["Si", 0.7431, 0.9405, 0.9821], ["Si", 0.7157, 0.5319, 0.9964], ["Ge", 0.0336, 0.2382, 0.9985], ["Ge", 0.9748, 0.7696, 0.0063], ["Ge", 0.4833, 0.2888, 0.9926], ["Ge", 0.5071, 0.7371, 0.0054], ["N", 0.0829, 0.6116, 0.8825], ["Si", 0.3263, 0.6092, 0.6623], ["Si", 0.7823, 0.2848, 0.5363], ["N", 0.9934, 0.4537, 0.9247], ["Si", 0.4792, 0.6154, 0.8673], ["N", 0.5719, 0.7004, 0.7434], ["Si", 0.9828, 0.7273, 0.4922], ["Si", 0.0644, 0.3128, 0.5774], ["Si", 0.5215, 0.0397, 0.6731], ["N", 0.0417, 0.4442, 0.8321], ["N", 0.1798, 0.0678, 0.6679], ["Si", 0.2265, 0.3913, 0.6502], ["Si", 0.9734, 0.697, 0.5743], ["Si", 0.7458, 0.0019, 0.8488], ["N", 0.6415, 0.8847, 0.9454], ["N", 0.2528, 0.0033, 0.5247], ["Si", 0.506, 0.9544, 0.5935], ["Si", 0.704, 0.6814, 0.7687], ["N", 0.5267, 0.5224, 0.8261], ["Si", 0.1701, 0.4995, 0.8573], ["N", 0.3387, 0.7051, 0.7608], ["N", 0.3938, 0.554, 0.9078], ["Si", 0.2576, 0.7755, 0.7245], ["Si", 0.9571, 0.9618, 0.8541], ["Si", 0.6924, 0.2552, 0.6938], ["N", 0.5895, 0.1474, 0.7028], ["Si", 0.4599, 0.3923, 0.6942], ["N", 0.9124, 0.8186, 0.5902], ["Si", 0.997, 0.7694, 0.712], ["Si", 0.3074, 0.7054, 0.8125], ["Si", 0.0846, 0.1895, 0.6668], ["Si", 0.6668, 0.7339, 0.9335], ["Si", 0.4256, 0.707, 0.5772], ["Si", 0.8972, 0.4796, 0.524], ["Si", 0.7352, 0.6503, 0.8657], ["N", 0.588, 0.0517, 0.6231], ["Si", 0.0867, 0.5644, 0.7049], ["N", 0.1994, 0.5268, 0.6726], ["N", 0.1699, 0.3004, 0.6872], ["Si", 0.9054, 0.3567, 0.9522], ["N", 0.4053, 0.1879, 0.5098], ["N", 0.5095, 0.092, 0.7835], ["N", 0.1736, 0.4051, 0.5998], ["Si", 0.2034, 0.5533, 0.5829], ["Si", 0.3962, 0.289, 0.5997], ["N", 0.3277, 0.8035, 0.5481], ["N", 0.0623, 0.0015, 0.8143], ["N", 0.4378, 0.7423, 0.8393], ["N", 0.0039, 0.2361, 0.7833], ["Si", 0.6535, 0.1825, 0.6062], ["N", 0.6395, 0.6564, 0.9797], ["N", 0.3982, 0.2935, 0.7307], ["N", 0.8304, 0.2748, 0.9143], ["N", 0.779, 0.1786, 0.5748], ["N", 0.6332, 0.2364, 0.512], ["N", 0.7586, 0.535, 0.7584], ["N", 0.7428, 0.4489, 0.5261], ["N", 0.9149, 0.6336, 0.5282], ["Si", 0.2467, 0.0375, 0.6211], ["Si", 0.5415, 0.3745, 0.8372], ["Si", 0.541, 0.1059, 0.509], ["N", 0.8907, 0.0312, 0.6363], ["Si", 0.245, 0.2792, 0.7346], ["N", 0.2544, 0.5662, 0.5285], ["Si", 0.2937, 0.267, 0.8649], ["N", 0.7902, 0.286, 0.7353], ["N", 0.3841, 0.381, 0.5563], ["N", 0.1309, 0.6999, 0.7192], ["N", 0.6892, 0.7149, 0.8199], ["N", 0.7822, 0.0905, 0.9786], ["N", 0.873, 0.864, 0.9735], ["Si", 0.451, 0.6148, 0.7453], ["Si", 0.2619, 0.1548, 0.5369], ["N", 0.2347, 0.9632, 0.9639], ["N", 0.3357, 0.6112, 0.6082], ["Si", 0.6868, 0.3927, 0.7529], ["Si", 0.1232, 0.1398, 0.8019], ["Si", 0.5355, 0.2397, 0.919], ["Si", 0.6019, 0.8486, 0.7336], ["Si", 0.5633, 0.8292, 0.8253], ["N", 0.5493, 0.8918, 0.6866], ["N", 0.2097, 0.5694, 0.9616], ["N", 0.9863, 0.8821, 0.6778], ["N", 0.9814, 0.8236, 0.762], ["N", 0.5072, 0.9823, 0.5407], ["Si", 0.1846, 0.886, 0.5521], ["N", 0.2939, 0.166, 0.5913], ["N", 0.6271, 0.1178, 0.9146], ["N", 0.9371, 0.6292, 0.6956], ["N", 0.7701, 0.4445, 0.9568], ["N", 0.6111, 0.3841, 0.705], ["N", 0.5404, 0.9116, 0.7789], ["Si", 0.885, 0.5353, 0.731], ["N", 0.6242, 0.3234, 0.7953], ["N", 0.0147, 0.8541, 0.8867], ["Si", 0.0104, 0.2606, 0.4915], ["N", 0.3804, 0.9625, 0.6281], ["N", 0.0862, 0.6311, 0.5944], ["Si", 0.0599, 0.3794, 0.7839], ["N", 0.9307, 0.3683, 0.5583], ["Si", 0.3425, 0.4091, 0.9225], ["N", 0.391, 0.0587, 0.7047], ["N", 0.3609, 0.3969, 0.9767], ["N", 0.5067, 0.6125, 0.5447], ["N", 0.0124, 0.4653, 0.7414], ["N", 0.2084, 0.1419, 0.754], ["N", 0.3972, 0.3255, 0.8294], ["N", 0.3899, 0.2613, 0.9082], ["N", 0.193, 0.1848, 0.8436], ["N", 0.8046, 0.5048, 0.8681], ["Si", 0.8704, 0.1736, 0.619], ["Si", 0.3287, 0.882, 0.9345], ["N", 0.983, 0.4171, 0.4826], ["N", 0.8014, 0.731, 0.9056], ["N", 0.2741, 0.5578, 0.826], ["N", 0.7488, 0.235, 0.6464], ["N", 0.512, 0.7982, 0.6074], ["N", 0.6022, 0.3537, 0.8872], ["N", 0.4671, 0.5093, 0.7841], ["Si", 0.9215, 0.7991, 0.9266], ["Si", 0.4663, 0.1539, 0.7359], ["Si", 0.9172, 0.0172, 0.6895], ["Si", 0.9821, 0.9105, 0.6221], ["Si", 0.0744, 0.5797, 0.9372], ["N", 0.8495, 0.0276, 0.8899], ["N", 0.1323, 0.9457, 0.5981], ["Si", 0.4399, 0.8367, 0.6538], ["N", 0.3339, 0.7561, 0.6781], ["N", 0.8866, 0.8168, 0.4631], ["Si", 0.1986, 0.6808, 0.4981], ["N", 0.0828, 0.6432, 0.4629], ["N", 0.8567, 0.2191, 0.4938], ["N", 0.3812, 0.3592, 0.6473], ["N", 0.398, 0.7638, 0.9629], ["Si", 0.8526, 0.9034, 0.7692], ["N", 0.6476, 0.6193, 0.4671], ["N", 0.1216, 0.237, 0.5327], ["Si", 0.564, 0.9749, 0.9094], ["N", 0.9749, 0.1571, 0.6996], ["N", 0.4175, 0.9758, 0.9104], ["N", 0.8431, 0.9151, 0.822], ["N", 0.2494, 0.7699, 0.907], ["Si", 0.3817, 0.9182, 0.5171], ["N", 0.5409, 0.2615, 0.5843], ["Si", 0.9562, 0.4903, 0.8729], ["N", 0.6174, 0.926, 0.8618], ["Si", 0.3172, 0.6594, 0.9361], ["Si", 0.1096, 0.88, 0.7853], ["N", 0.0783, 0.173, 0.4533], ["N", 0.0166, 0.228, 0.6195], ["N", 0.0094, 0.7019, 0.9553], ["N", 0.1017, 0.7912, 0.52], ["N", 0.6096, 0.0634, 0.4636], ["Si", 0.7388, 0.4, 0.9041], ["N", 0.1785, 0.7854, 0.8222], ["N", 0.8499, 0.0328, 0.7402], ["N", 0.753, 0.8116, 0.7439], ["Si", 0.6308, 0.1719, 0.7984], ["Si", 0.9043, 0.1831, 0.7458], ["Si", 0.397, 0.5085, 0.5303], ["N", 0.5023, 0.4464, 0.4936], ["N", 0.212, 0.3847, 0.7716], ["Si", 0.1326, 0.7664, 0.8734], ["Si", 0.6231, 0.5429, 0.5146], ["N", 0.2101, 0.909, 0.7435], ["N", 0.4134, 0.8822, 0.4656], ["N", 0.6054, 0.6506, 0.8938], ["Si", 0.2446, 0.0379, 0.7169], ["N", 0.2245, 0.3926, 0.8891], ["Si", 0.4976, 0.3052, 0.5295], ["Si", 0.7838, 0.1306, 0.9236], ["N", 0.423, 0.5412, 0.699], ["N", 0.7419, 0.1324, 0.8251], ["Si", 0.3352, 0.4356, 0.7986]]}, "definitions": "The barrier for holes is the channel's valence edge less the insulator's, and that for electrons is the insulator's conduction edge less the channel's. By our own rule, the glass's valence edge passes over one filled level for every 20 anions, which in oxides usually puts it 0.2 to 0.7 eV under the highest, and with nitrogen can put it further. Its conduction edge passes over up to as many empty levels that are spread over fewer than ten atoms.", "notes_on_the_results": {"why_null": "Most of this design's stacks have no gap, so charge can cross their interfaces and pin the line-up. The mean barriers are left null, as are those of each stack with no gap."}, "run_times": ["r²SCAN and HSE06 on the channel's crystal in our DFT code (8 atoms): 227 s on 16 vCPUs (AMD EPYC).", "melt, quench and vibrations of the glass with PET-MAD, 6 runs (133 atoms): 1,193 to 2,616 s each on 4 vCPUs (AMD EPYC, Intel Xeon).", "r²SCAN relaxation of the glass in our DFT code, 4 runs (133 atoms): 79 to 290 s each on 16 vCPUs (AMD EPYC, Intel Xeon).", "levels of the glass in our DFT code, once with HSE06 and twice with dielectric-dependent PBE0, 4 runs (133 atoms): 159 to 554 s each on 16 vCPUs (AMD EPYC).", "r²SCAN relaxation of the glass in our DFT code, with no result, 2 runs: 426 to 489 s each on 16 vCPUs (AMD EPYC, Intel Xeon).", "melt and quench of the insulator on the channel with PET-MAD, 10 runs (262 atoms): 1,150 to 2,037 s each on 16 vCPUs (AMD EPYC).", "r²SCAN relaxation of the stack in our DFT code, 10 runs (262 atoms): 220 to 588 s each on 16 vCPUs (Intel Xeon)."]}